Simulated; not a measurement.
{"formula": "Ag6Zn3Al", "space_group": "P2_1/m", "property": "plasma frequency and Fermi velocity", "method": {"name": "r²SCAN", "program": "The DFT code and BoltzTraP2 26.3.1", "known_error": "In our tests on 28 metals, its plasma frequencies missed the measured ones by 13% in the median and were mostly too high, most of all in the magnets Fe and FeSn, at 1.7 and 2.6 times the measured."}, "notes": ["BoltzTraP2 interpolated the bands from 10168 irreducible k-points. The sums over the Fermi surface are at 300 K, without spin–orbit coupling. The plasma frequency is Drude's, unscreened. All electrons are taken to have one mean free path λ, which isn't calculated. Correlations that make electrons heavier are left out."], "structure": {"cell": {"a": 7.574, "b": 4.564, "c": 10.11, "beta": 113.55}, "sites": [["Ag", "2e", 0.0116, 0.25, 0.1683], ["Ag", "2e", 0.0149, 0.25, 0.6718], ["Ag", "2e", 0.2296, 0.25, 0.9846], ["Ag", "2e", 0.4335, 0.25, 0.7874], ["Ag", "2e", 0.6082, 0.25, 0.5787], ["Ag", "2e", 0.7943, 0.25, 0.3736], ["Zn", "2e", 0.2064, 0.25, 0.4719], ["Zn", "2e", 0.4033, 0.25, 0.2797], ["Zn", "2e", 0.8222, 0.25, 0.8723], ["Al", "2e", 0.6236, 0.25, 0.0834]], "relaxed_in": "r²SCAN", "starting_structure": "a calculated one from the Alexandria database"}, "values": {"plasma_frequency_eV": 7.17, "rms_fermi_velocity_1e5_m_per_s": 11.3, "resistivity_times_mean_free_path_1e-16_ohm_m2": 11.4, "lowest_plasma_frequency_eV": 6.02, "highest_plasma_frequency_eV": 8.35, "resistivity_times_mean_free_path_along_best_axis_1e-16_ohm_m2": 8.65, "resistivity_times_mean_free_path_along_worst_axis_1e-16_ohm_m2": 15.5}, "ground_state": {"method": "r²SCAN", "program": "dft", "energy_above_hull_meV_per_atom": 28, "magnetic_order": "none"}, "notes_on_the_results": {"notes": ["The plasma frequency is 8.35 eV along b, 6.93 at 7° from [10−1] and 6.02 at 11° from [101], with a root mean square of 7.17. On their own k-mesh, these sums have 0.25 states per eV and atom at the Fermi level.", "The resistivity times λ is 8.65 × 10⁻¹⁶ Ω m² along b, 12.0 at 5° from [10−1] and 15.5 at 13° from [101], with a harmonic mean of 11.4."]}, "run_times": {"this_property": ["r²SCAN single point with band energies, 36 runs (20 atoms, 144 k-points): from 33 s (bands at 480 k-points) to 2.3 min (bands at 564 k-points) on 16 vCPUs, summing to 46 min.", "BoltzTraP2, band interpolation and Boltzmann transport, 4 runs (20 atoms, 10 bands): from 10 s (480 irreducible k-points) to 14 s (1,349 irreducible k-points) on 4 vCPUs (AMD EPYC), summing to 50 s.", "BoltzTraP2, band interpolation and Boltzmann transport, 2 runs (20 atoms, 10 bands): 48 s (3,596 irreducible k-points) and 6.3 min (10,168 irreducible k-points) on 32 vCPUs (AMD EPYC).", "Together these used 16 vCPU-hours."]}}